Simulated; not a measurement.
{"subject": "a clean grain boundary", "material": "Cu (fcc)", "boundary": "Σ89 (850)[001] symmetric tilt boundary", "method": "Plane-wave PAW DFT in our DFT code, at 0 K, without vibrations or spin–orbit coupling. The cell is a periodic bicrystal of 142 atoms, with two equivalent boundaries about 14 Å apart. r²SCAN relaxed its atoms (to 0.01 eV/Å, from a shaken start in place of the program's test for saddles) and its third vector, with the other two held at r²SCAN's bulk lattice. The boundary's energy is the bicrystal's excess over the perfect crystal, on the same k-points in the plane. The work of separation is the energy to part one boundary into two faces in the same repeat, so it has no plastic work and no larger reconstruction. The faces are as the cut leaves them, and may keep part of the boundary. r²SCAN relaxed the faces on a coarser mesh, and their energy is on the bicrystal's. The values in PBEsol and RPBE are single points on r²SCAN's structures, scaled evenly to each method's own bulk volume. The bicrystal's mesh has 56 k-points, a Gaussian smearing of 0.15 eV is extrapolated to none, and the smooth cutoff's middle is 450 eV in r²SCAN, 450 eV in PBEsol and 450 eV in RPBE. The search for lower electronic states was on for these energies.", "search": "Potentials only proposed the structures. 993 trials, many with annealing, varied the grains' slide and the boundary's number of atoms, in one coincidence cell alone. Most ran on the learned potential NEP89, and the learned potential PET-MAD ranked the best. The first two searches, which were independent, ended on the same energy. r²SCAN relaxed 3 candidates, and this is the lowest that ended soundly, or the simplest within 0.003 J/m² plus 0.7% of it. The cut is the weakest that the potential found among 105 flat and wavy ones, with the two weakest compared in r²SCAN.", "lab_check": "This sort missed its lab check, of clean boundaries in metals. The median of three of our higher-energy boundaries stood for a polycrystal. The energies were measured hot, and ours are at 0 K. Works of separation are unchecked.", "our_tests": "These are of samples from all our crystals. Of 62 boundaries searched again, about three times as long and from other seeds, 4 fell by 3 to 5% in energy and no other by over 1%. In 30, grains 1.7 times as thick changed the energy by 1.3% on average (at most 6.5%), and the excess volume by 0.03 Å (10% of its mean). Relaxing 13 again, with no symmetry and the program's own tolerances and test for saddles, left 12 within 0.5%, while one grain of the other transformed. On six, VASP's r²SCAN was within 3% of our DFT code's in the work of separation, and in the energy within 4%, or 0.003 J/m² for a twin of 0.02.", "geometry": {"relation": "The upper grain is the lower one turned by 180° about the boundary's normal.", "disorientation_deg": 26.0, "lower_grain's_directions": {"x": "[001]", "y": "[5-80]"}, "r²SCAN_lattice_constants_A": [3.576, 3.576, 3.576], "in_series": ["symmetric tilt about [001], at 64.0° (the tilt angle, which is 0° on (100))"]}, "boundary_energy_J_m2": {"r²SCAN": 0.908, "PBEsol": 0.951, "RPBE": 0.743}, "work_of_separation_J_m2": {"r²SCAN": 2.92, "PBEsol": 3.08, "RPBE": 2.05}, "agreement": "The methods agree on the sign of the boundary's energy, and span 23% of r²SCAN's value. The methods agree on the sign of the work of separation, and span 35% of r²SCAN's value.", "r²SCAN_form": {"about": "A bond joins atoms within 3.05 Å. An atom is disturbed if its nearest shells, of twelve or more atoms, lie, as a root mean square, over a tenth of the shortest bond from their places in either grain. A hole's radius is the distance from its middle to the nearest nucleus. Counts are for one boundary.", "excess_volume_A3_per_A2": 0.27, "repeat_in_coincidence_cells": 1, "repeat's_area_A2": 60.3, "the_boundary's_plane_is": "no mirror or glide plane", "disturbed_atoms_per_nm2": 33.2, "net_bonds_missing_per_nm2": 14.9, "bonds_cut_in_separation_per_nm2": 54.7, "shortest_distances_A": {"bicrystal": {"Cu–Cu": 2.26}, "bulk": {"Cu–Cu": 2.53}}, "roomiest_hole's_radius_A": {"bicrystal": 1.99, "bulk": 1.79}}, "r²SCAN_sites": {"about": "The 12 most disturbed of the boundary's unlike sites, and then the bulk's.", "columns": ["element", "height_over_the_boundary_A", "in_each_repeat", "bonds", "shortest_bond_A", "mean_bond_A", "voronoi_volume_A3", "bader_charge_e"], "rows": [["Cu", -0.26, 1, 10, 2.28, 2.47, 11.2, -0.08], ["Cu", 0.78, 1, 10, 2.29, 2.47, 11.5, -0.07], ["Cu", 0.78, 1, 10, 2.26, 2.45, 11.2, -0.06], ["Cu", -1.47, 1, 10, 2.26, 2.45, 11.3, -0.05], ["Cu", -1.5, 1, 10, 2.29, 2.47, 11.6, -0.05], ["Cu", -0.37, 1, 13, 2.59, 2.69, 13.7, 0.06], ["Cu", -0.32, 1, 13, 2.6, 2.66, 13.1, 0.06], ["Cu", 1.98, 1, 10, 2.28, 2.46, 11.6, -0.05], ["Cu", -0.37, 1, 11, 2.47, 2.51, 11.8, 0.01], ["Cu", 0.88, 1, 13, 2.56, 2.67, 13.2, 0.05], ["Cu", -0.39, 1, 11, 2.47, 2.53, 12.0, 0.0], ["Cu", -0.75, 1, 11, 2.43, 2.59, 12.9, 0.05], ["Cu", "bulk", null, 12, 2.53, 2.53, 11.4, 0.0]]}, "r²SCAN_other_forms": [{"repeat_in_coincidence_cells": 1, "boundary_energy_J_m2": 0.94, "excess_volume_A3_per_A2": 0.29}, {"repeat_in_coincidence_cells": 1, "boundary_energy_J_m2": 0.943, "excess_volume_A3_per_A2": 0.27}], "r²SCAN_structure": {"about": "The relaxed bicrystal, in Cartesian Å. One boundary lies at z = 13.73, and the other at about 0.", "cell": [[3.576, 0.0, 0.0], [-1.788, 16.866, 0.0], [0.0, 0.0, 27.456]], "atoms": ["Cu 1.79 2.72 0.78", "Cu 1.79 13.08 0.78", "Cu 1.79 5.33 0.88", "Cu 1.79 15.61 0.90", "Cu 0.00 9.14 0.94", "Cu 0.00 11.58 1.37", "Cu 0.00 1.18 1.38", "Cu 1.79 7.64 1.98", "Cu 0.00 14.10 2.09", "Cu 0.00 3.72 2.10", "Cu 1.79 10.14 2.34", "Cu 0.00 16.60 2.37", "Cu 0.00 6.14 2.61", "Cu 1.79 12.55 3.07", "Cu 1.79 2.15 3.09", "Cu 0.00 8.61 3.38", "Cu 1.79 15.09 3.46", "Cu 1.79 4.66 3.54", "Cu 0.00 11.06 3.91", "Cu 0.00 0.66 3.96", "Cu 1.79 7.07 4.30", "Cu 0.00 13.55 4.51", "Cu 0.00 3.12 4.55", "Cu 1.79 9.56 4.85", "Cu 0.00 16.03 4.93", "Cu 0.00 5.58 5.12", "Cu 1.79 12.01 5.47", "Cu 1.79 1.60 5.54", "Cu 0.00 8.03 5.81", "Cu 1.79 14.51 5.94", "Cu 1.79 4.07 6.04", "Cu 0.00 10.50 6.37", "Cu 0.00 0.10 6.48", "Cu 1.79 6.52 6.72", "Cu 0.00 12.97 6.95", "Cu 0.00 2.55 7.03", "Cu 1.79 8.99 7.30", "Cu 0.00 15.46 7.43", "Cu 0.00 5.02 7.57", "Cu 1.79 11.45 7.91", "Cu 1.79 1.03 8.03", "Cu 0.00 7.47 8.26", "Cu 1.79 13.93 8.41", "Cu 1.79 3.50 8.50", "Cu 0.00 9.94 8.81", "Cu 1.79 16.39 8.99", "Cu 1.79 5.97 9.17", "Cu 0.00 12.40 9.41", "Cu 0.00 1.95 9.52", "Cu 1.79 8.42 9.76", "Cu 0.00 14.90 9.88", "Cu 0.00 4.47 9.97", "Cu 1.79 10.90 10.38", "Cu 1.79 0.43 10.59", "Cu 0.00 6.88 10.75", "Cu 1.79 13.36 10.86", "Cu 1.79 2.91 10.92", "Cu 0.00 9.42 11.21", "Cu 1.79 15.84 11.55", "Cu 1.79 5.40 11.68", "Cu 0.00 11.84 11.95", "Cu 0.00 1.36 12.07", "Cu 1.79 7.83 12.18", "Cu 0.00 14.35 12.23", "Cu 0.00 3.88 12.26", "Cu 1.79 10.41 12.97", "Cu 1.79 12.91 13.34", "Cu 0.00 16.68 13.36", "Cu 1.79 2.48 13.36", "Cu 0.00 6.25 13.40", "Cu 0.00 8.84 13.47", "Cu 0.00 14.15 14.51", "Cu 0.00 3.78 14.51", "Cu 0.00 11.53 14.61", "Cu 0.00 1.26 14.63", "Cu 1.79 7.73 14.66", "Cu 1.79 5.29 15.10", "Cu 1.79 15.68 15.11", "Cu 0.00 9.22 15.71", "Cu 1.79 2.76 15.82", "Cu 1.79 13.14 15.82", "Cu 0.00 6.73 16.07", "Cu 1.79 0.27 16.10", "Cu 1.79 10.73 16.34", "Cu 0.00 4.31 16.80", "Cu 0.00 14.72 16.82", "Cu 1.79 8.25 17.11", "Cu 0.00 1.78 17.18", "Cu 0.00 12.20 17.27", "Cu 1.79 5.80 17.64", "Cu 1.79 16.21 17.69", "Cu 0.00 9.79 18.03", "Cu 1.79 3.32 18.23", "Cu 1.79 13.74 18.28", "Cu 0.00 7.31 18.58", "Cu 1.79 0.84 18.66", "Cu 1.79 11.29 18.85", "Cu 0.00 4.85 19.20", "Cu 0.00 15.27 19.26", "Cu 1.79 8.83 19.54", "Cu 0.00 2.36 19.67", "Cu 0.00 12.79 19.77", "Cu 1.79 6.36 20.10", "Cu 1.79 16.77 20.21", "Cu 0.00 10.34 20.45", "Cu 1.79 3.89 20.68", "Cu 1.79 14.32 20.76", "Cu 0.00 7.88 21.03", "Cu 1.79 1.41 21.16", "Cu 1.79 11.84 21.30", "Cu 0.00 5.41 21.64", "Cu 0.00 15.84 21.76", "Cu 1.79 9.40 21.99", "Cu 0.00 2.94 22.14", "Cu 0.00 13.37 22.23", "Cu 1.79 6.92 22.54", "Cu 0.00 0.48 22.72", "Cu 0.00 10.90 22.90", "Cu 1.79 4.47 23.14", "Cu 1.79 14.91 23.25", "Cu 0.00 8.45 23.48", "Cu 1.79 1.97 23.61", "Cu 1.79 12.39 23.70", "Cu 0.00 5.96 24.11", "Cu 0.00 16.43 24.31", "Cu 1.79 9.99 24.48", "Cu 0.00 3.51 24.59", "Cu 0.00 13.96 24.65", "Cu 1.79 7.45 24.93", "Cu 0.00 1.02 25.28", "Cu 0.00 11.46 25.40", "Cu 1.79 5.02 25.67", "Cu 1.79 15.50 25.80", "Cu 0.00 9.04 25.91", "Cu 1.79 2.51 25.95", "Cu 1.79 12.98 25.98", "Cu 0.00 6.46 26.70", "Cu 0.00 3.95 27.06", "Cu 1.79 0.19 27.08", "Cu 0.00 14.39 27.09", "Cu 1.79 10.62 27.13", "Cu 1.79 8.02 27.19"]}, "run_times": ["search for the boundary's low forms, on the learned potential NEP89 (in LAMMPS) and the learned potential PET-MAD, 2 runs: 532 to 553 s each on 16 vCPUs (AMD EPYC).", "r²SCAN relaxation of the bulk, in our DFT code (1 atoms): 13 s on 16 vCPUs (AMD EPYC).", "r²SCAN relaxation of one form of the boundary, with single points of it and of the perfect crystal, in our DFT code, 3 runs (142 to 146 atoms): 398 to 418 s each on 32 vCPUs (AMD EPYC, Intel Xeon).", "r²SCAN single points of the bicrystal and the perfect crystal, in our DFT code, 3 runs (142 to 146 atoms): 1,708 to 3,286 s each on 32 vCPUs (AMD EPYC, Intel Xeon).", "search for the weakest cut, on the learned potential PET-MAD (142 atoms): 137 s on 16 vCPUs (AMD EPYC).", "r²SCAN relaxation and single point of the cleaved cell, in our DFT code, 2 runs (142 atoms): 1,870 to 2,662 s each on 32 vCPUs (AMD EPYC).", "PBEsol relaxation of the bulk, in our DFT code (1 atoms): 12 s on 16 vCPUs (AMD EPYC).", "PBEsol single points of the bicrystal and the perfect crystal, in our DFT code (142 atoms): 521 s on 32 vCPUs (AMD EPYC).", "PBEsol single point of the cleaved cell, in our DFT code (142 atoms): 1,566 s on 32 vCPUs (Intel Xeon).", "RPBE relaxation of the bulk, in our DFT code (1 atoms): 13 s on 16 vCPUs (AMD EPYC).", "RPBE single points of the bicrystal and the perfect crystal, in our DFT code (142 atoms): 961 s on 32 vCPUs (AMD EPYC).", "RPBE single point of the cleaved cell, in our DFT code (142 atoms): 1,345 s on 32 vCPUs (AMD EPYC)."]}